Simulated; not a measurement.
{"property": "cleavage", "host": "TaP", "host_structure": "NbAs-type", "plane": "(1 0 0)", "series": ["The cleavage of NbAs-type TaP", "The cleavage of NbAs-type crystals on (1 0 0)"], "definition": "The work of separation is the energy to part the crystal at a cut, per unit area, and so is the sum of the two new faces' energies. The rigid one moves the two sides apart with no atom relaxed, and the traction is its slope with the opening. The rigid values are those of the cut that is given, which of those that were tried is the weakest rigidly, without spin. The relaxed ones are those of the slab's own cut, which relaxes lower, and to which any reconstruction, or start that names no cut, belongs. The lowest work also counts any wider cell that was searched. Griffith's toughness is the stress intensity at which a sharp mode-I crack on this plane releases the lowest work, by anisotropic elasticity in plane strain. It is given as a range over the directions of the crack's front. It leaves out lattice trapping and plastic flow, so a ductile metal's real toughness is far higher. The z axis is the plane's normal, so a slab's upper face is (1 0 0).", "method": "r²SCAN in VASP 6.6.1 (a patched build), on 40 atoms that are 16.6 Å thick, in a cell of 3.32 × 11.39 Å, with about 12.5 Å of vacuum once they're apart. The learned potential PET-MAD ranked 8 cuts of the plane's own cell, and searched the lowest for other forms, in 158 relaxations from shakes and bursts of heat. No wider cell was searched. r²SCAN then relaxed the starts that are listed, and every value and structure here is DFT's. No atom was added or removed, and a reconstruction of a longer period would be missed. Proposed forms in which a layer peels off were left out, since in a metastable crystal they begin another phase. So were clean faces on which the search's heat or hard shakes had put an atom on another element's site, or sunk one metal below another, which takes diffusion. The slab's middle, with 12 of its atoms, was held as in the crystal. The rest was relaxed on 20 k-points, and the energy is on 64 k-points, with Methfessel–Paxton smearing of 0.2 eV and, where its faces differ, a dipole correction. A relaxation had that only if the slab has a gap and its two vacuum levels differ by over 1 eV. The closed cell has the same points in the plane, and its cut was opened by lengthening its third vector, with fewer points along that as it opens, which can move the curve's tail by up to 3% of the work. All values are from plane waves to 600 eV and the PAW datasets Ta_sv_GW and P_h. Stresses were corrected for the basis's Pulay stress. Moments, parallel on each face, were tried on any d elements among the atoms that lose bonds. A magnetic state is given if it's over 4 meV lower, so where moments are just setting in, a traction can be too high by a few per cent of the peak. PBEsol, RPBE and r²SCAN+rVV10 repeated the key energies, and the traction at r²SCAN's peak, as single points on its structures, strained to their own lattices, but for r²SCAN+rVV10, which is on r²SCAN's. The other functionals had the starting moments of r²SCAN's magnetic states, and tried no others. Bader's charges are from critic2. Neighbours are listed out to 3.08 Å, or to 1.22 times the nearest one's distance if that is more, and gaps are those on the k-mesh. There is no spin–orbit coupling, zero-point motion or temperature.", "known_errors": "The main method missed its check against published measurements, most of them taken from abstracts or at second hand: Griffith's toughness was off by 64% (1.3 MPa√m) at the median of 12 measured planes of metallic crystals, and too low in 9, as plastic flow adds to the real one, and the order was right in 60% of the pairs whose measurements differ by over 30%. The plane of lowest toughness was one that is seen to cleave most readily in 36 of 47 crystals. In a sample of planes, a finer k-mesh or a thicker slab moved the work by under 1%, but by 3% where a face reconstructs deeply. Single points in a second code, our DFT code, on the same structures gave most works within 2%, and all within about 4%. With dispersion a slab still attracts its images: twice the vacuum raised such functionals' works by up to 0.013 J/m², which is 3% of a layered crystal's. A harder search of the wider cells was then added wherever a wider form competes, except in metallic elements, but such a plane may have a still lower one. The traction is that of the cut of the lowest rigid work, and on the learned potential another cut's peak is over 10% lower in 4% of planes.", "doubts": ["Some of these results are doubtful; see the notes after them."], "rigid_work_of_separation_J_per_m2": {"r2SCAN": 6.33, "PBEsol": 6.57, "RPBE": 5.5, "r2SCAN+rVV10": 6.92}, "relaxed_work_of_separation_J_per_m2": {"r2SCAN": 5.05, "PBEsol": 5.43, "RPBE": 4.33, "r2SCAN+rVV10": 5.63}, "agreement_on_the_lowest_work": "The methods span 1.3 J/m², or 25% of their mean size.", "peak_traction_GPa": {"r2SCAN": 42.5, "PBEsol": 44.0, "RPBE": 38.6, "r2SCAN+rVV10": 43.9}, "agreement_on_the_traction": "The methods span 5.4 GPa, or 13% of their mean size.", "opening_at_the_peak_r2SCAN_ang": 0.6, "Griffith_toughness_r2SCAN_MPa_sqrt_m": [1.27, 1.38], "stiffness_along_the_normal_r2SCAN_GPa": 378, "cut": {"bonds_broken_in_the_cell": "2 Ta–P of 2.52 Å, 8 Ta–P of 2.53 Å", "outermost_atoms": "1 P on the upper face and 2 Ta + 1 P on the lower", "shape": "it shares one atomic plane's atoms between the sides", "bonds_broken_per_nm2": 26.4, "rigid_work_per_broken_bond_r2SCAN_eV": 1.5}, "perfect_crystal_r2SCAN": {"space_group": "I4_1md (109)", "conventional_cell_to_which_the_indices_refer": {"a_ang": 3.323, "c_ang": 11.389}, "atoms": [{"element": "Ta", "neighbours_ang": "6 P at 2.530", "bader_charge_e": 1.29}, {"element": "P", "neighbours_ang": "6 Ta at 2.530", "bader_charge_e": -1.29}]}, "rigid_opening_r2SCAN": {"columns": ["opening_ang", "energy_J_per_m2", "traction_GPa", "largest_moment_muB"], "rows": ["0 | 0.0 | 0.01 | –", "0.15 | 0.165 | 20.5 | –", "0.3 | 0.576 | 33.3 | –", "0.45 | 1.133 | 40.1 | –", "0.6 | 1.757 | 42.5 | –", "0.8 | 2.608 | 41.1 | –", "1.05 | 3.569 | 35.4 | –", "1.4 | 4.629 | 25.2 | –", "1.9 | 5.552 | 12.2 | 0.31", "2.6 | 6.05 | 3.71 | 0.45", "3.6 | 6.247 | 0.9 | 0.48", "apart | 6.33 | – | 0.5"]}, "starts_on_the_coarser_mesh_r2SCAN": [{"start": "the rigid cut", "cut": {"bonds_broken_in_the_cell": "2 Ta–P of 2.52 Å, 8 Ta–P of 2.53 Å", "outermost_atoms": "1 P on the upper face and 2 Ta + 1 P on the lower", "shape": "it shares one atomic plane's atoms between the sides"}, "work_J_per_m2": 5.93}, {"start": "the rigid cut", "cut": {"bonds_broken_in_the_cell": "2 Ta–P of 2.52 Å, 8 Ta–P of 2.53 Å", "outermost_atoms": "2 Ta + 2 P on both faces", "gap_between_its_atomic_planes_ang": 1.66}, "work_J_per_m2": 5.92}, {"start": "the rigid cut", "work_J_per_m2": 6.18}, {"start": "the potential's lowest", "cut": {"bonds_broken_in_the_cell": "2 Ta–P of 2.52 Å, 8 Ta–P of 2.53 Å", "outermost_atoms": "1 P on the upper face and 2 Ta + 1 P on the lower", "shape": "it shares one atomic plane's atoms between the sides"}, "work_J_per_m2": 5.56}, {"start": "the potential's lowest", "cut": {"bonds_broken_in_the_cell": "2 Ta–P of 2.52 Å, 8 Ta–P of 2.53 Å", "outermost_atoms": "2 Ta + 2 P on both faces", "gap_between_its_atomic_planes_ang": 1.66}, "work_J_per_m2": 5.92}, {"start": "the potential's lowest", "work_J_per_m2": 5.05, "ended": "as the one given"}, {"start": "a shake of the best", "work_J_per_m2": 5.05}], "relaxed_slab_r2SCAN": {"its_own_cut": {"bonds_broken_in_the_cell": "2 Ta–P of 2.52 Å, 8 Ta–P of 2.53 Å", "outermost_atoms": "1 Ta + 1 P on both faces", "shape": "it shares one atomic plane's atoms between the sides"}, "work_function_eV": {"upper_face": 4.44, "lower_face": 4.74}, "outermost_atoms_of_the_upper_face": [{"element": "P", "depth_ang": 0.0, "moved_outwards_ang": -0.09, "moved_sideways_ang": 1.76, "neighbours_ang": "2 Ta at 2.517, 1 Ta at 2.541, 1 Ta at 2.563", "bader_charge_e": -1.1}, {"element": "Ta", "depth_ang": 0.68, "moved_outwards_ang": -0.76, "moved_sideways_ang": 2.04, "neighbours_ang": "1 P at 2.400, 1 P at 2.563, 2 Ta at 2.674, 1 P at 2.703", "bader_charge_e": 0.84}, {"element": "P", "depth_ang": 1.47, "moved_outwards_ang": 0.11, "moved_sideways_ang": 0.13, "neighbours_ang": "1 Ta at 2.400, 1 Ta at 2.453, 2 Ta at 2.594", "bader_charge_e": -1.1}, {"element": "P", "depth_ang": 1.52, "moved_outwards_ang": 0.06, "moved_sideways_ang": 0.17, "neighbours_ang": "2 Ta at 2.472, 2 Ta at 2.573", "bader_charge_e": -1.05}, {"element": "Ta", "depth_ang": 1.64, "moved_outwards_ang": -0.07, "moved_sideways_ang": 0.09, "neighbours_ang": "2 P at 2.472, 2 P at 2.507, 1 P at 2.541", "bader_charge_e": 1.4}], "outermost_atoms_of_the_lower_face": [{"element": "P", "depth_ang": 0.0, "moved_outwards_ang": -0.19, "moved_sideways_ang": 1.83, "neighbours_ang": "1 Ta at 2.431, 2 Ta at 2.488", "bader_charge_e": -0.97}, {"element": "P", "depth_ang": 0.57, "moved_outwards_ang": 0.9, "moved_sideways_ang": 2.13, "neighbours_ang": "2 Ta at 2.492, 1 Ta at 2.561, 1 Ta at 2.613", "bader_charge_e": -1.14}, {"element": "Ta", "depth_ang": 0.85, "moved_outwards_ang": -1.04, "moved_sideways_ang": 1.4, "neighbours_ang": "2 P at 2.492, 2 P at 2.682, 1 Ta at 2.691", "bader_charge_e": 1.0}, {"element": "P", "depth_ang": 1.3, "moved_outwards_ang": 0.17, "moved_sideways_ang": 0.29, "neighbours_ang": "2 Ta at 2.592, 2 Ta at 2.637, 2 Ta at 2.682", "bader_charge_e": -1.37}, {"element": "Ta", "depth_ang": 1.45, "moved_outwards_ang": 0.02, "moved_sideways_ang": 0.0, "neighbours_ang": "2 P at 2.488, 1 P at 2.541, 2 P at 2.552, 1 P at 2.613", "bader_charge_e": 1.53}], "structure": {"cell_ang": [[3.323, 0.0, 0.0], [0.0, 11.389, 0.0], [0.0, 0.0, 29.1]], "atoms_ang": ["Ta 3.323 9.988 7.294", "Ta 3.323 14.076 8.005", "P 4.984 12.045 7.740", "P 0.000 4.548 6.441", "Ta 4.984 17.082 7.896", "Ta 4.984 19.954 9.540", "P 6.646 18.067 9.565", "P 4.984 8.152 7.012", "Ta 6.646 22.750 9.608", "Ta 6.646 25.622 11.243", "P 8.307 23.730 11.254", "P 4.984 15.132 9.525", "Ta 8.307 28.461 11.214", "Ta 8.307 31.318 12.896", "P 9.969 29.419 12.896", "P 6.646 20.860 11.233", "Ta 9.969 34.166 12.896", "Ta 9.969 37.013 14.557", "P 11.630 35.113 14.557", "P 8.307 26.572 12.896", "Ta 11.630 39.860 14.557", "Ta 11.630 42.707 16.219", "P 13.291 40.808 16.219", "P 9.969 32.266 14.557", "Ta 13.291 45.554 16.219", "Ta 13.291 48.349 17.836", "P 14.953 46.462 17.908", "P 11.630 37.960 16.219", "Ta 14.953 51.252 17.876", "Ta 14.953 54.147 19.603", "P 16.614 52.251 19.477", "P 13.291 43.676 17.901", "Ta 16.614 56.958 19.631", "Ta 16.614 59.880 21.137", "P 18.276 58.055 21.261", "P 14.953 49.275 19.431", "Ta 18.276 62.501 21.013", "Ta 19.937 64.293 22.100", "P 19.937 61.821 22.778", "P 16.614 55.171 21.311"]}}, "notes_on_the_results": {"doubts": ["From either of two starts, a single point for PBEsol's value kept under half the moments of the state that it repeats, so it may be another magnetic state's.", "r²SCAN gave the host's atoms at the faces moments of up to 0.5 μB, though the crystal isn't a magnet. It tends to overstate metals' magnetism.", "Even in the plane's own cell, the clean faces are a reconstruction that the search found, and which may need heat to form. Relaxed as they were cut, their work without spin is 0.87 J/m², or 17%, higher."]}, "run_times": ["r²SCAN relaxation of the crystal, in VASP (4 atoms): 1,282 s on 16 vCPUs (AMD EPYC).", "a search of cuts and their faces on the learned potential PET-MAD, 2 runs (40 atoms): 571 to 876 s each on 16 vCPUs (AMD EPYC).", "r²SCAN relaxation of a slab, in VASP, 6 runs (40 atoms): 1,435 to 5,460 s each on 32 vCPUs (AMD EPYC, Intel Xeon).", "r²SCAN trial of moments, in VASP (40 atoms): 2,943 s on 32 vCPUs (AMD EPYC).", "r²SCAN relaxation of a slab, from a shake, in VASP (40 atoms): 2,442 s on 32 vCPUs (AMD EPYC).", "r²SCAN single point of a slab, in VASP, 5 runs (40 atoms): 1,032 to 11,093 s each on 32 vCPUs (AMD EPYC).", "r²SCAN single point of the closed cell, in VASP (40 atoms): 1,670 s on 32 vCPUs (AMD EPYC).", "r²SCAN single point of a partly opened cut, in VASP, 10 runs (40 atoms): 1,273 to 6,310 s each on 32 vCPUs (AMD EPYC, Intel Xeon).", "PBEsol relaxation of the crystal, in VASP (4 atoms): 217 s on 16 vCPUs (AMD EPYC).", "PBEsol single point of the closed cell, in VASP (40 atoms): 745 s on 32 vCPUs (AMD EPYC).", "PBEsol single point of a slab, in VASP, 3 runs (40 atoms): 3,797 to 6,745 s each on 32 vCPUs (Intel Xeon).", "PBEsol single point of a partly opened cut, in VASP (40 atoms): 1,343 s on 32 vCPUs (AMD EPYC).", "RPBE relaxation of the crystal, in VASP (4 atoms): 150 s on 16 vCPUs (Intel Xeon).", "RPBE single point of the closed cell, in VASP (40 atoms): 604 s on 32 vCPUs (AMD EPYC).", "RPBE single point of a slab, in VASP, 3 runs (40 atoms): 2,256 to 10,657 s each on 32 vCPUs (AMD EPYC).", "RPBE single point of a partly opened cut, in VASP (40 atoms): 1,620 s on 32 vCPUs (Intel Xeon).", "r²SCAN+rVV10 single point of the closed cell, in VASP (40 atoms): 955 s on 32 vCPUs (AMD EPYC).", "r²SCAN+rVV10 single point of a slab, in VASP, 3 runs (40 atoms): 2,998 to 11,075 s each on 32 vCPUs (AMD EPYC, Intel Xeon).", "r²SCAN+rVV10 single point of a partly opened cut, in VASP (40 atoms): 1,341 s on 32 vCPUs (AMD EPYC).", "r²SCAN phonons and stiffness of the unstrained crystal, in VASP (32 atoms): 9,645 s on 32 vCPUs (AMD EPYC)."]}